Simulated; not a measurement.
{"formula": "W2MoSe6", "space_group": "P-6m2", "property": "piezoelectric response", "method": {"name": "r²SCAN+rVV10, from the Berry phases and stresses of strained cells, the Born charges and the vibrations at Γ, at 0 K, with the response to a field in r²SCAN", "program": "dft", "known_error": "In our tests of r²SCAN on three crystals like wurtzite, d₃₃ was 2 to 20% from the measured one, and a soft crystal's coefficients, or those whose electrons' and atoms' parts largely cancel, can be much further off."}, "notes": ["The coefficients are the independent ones of one domain, in Voigt's notation, with x along a and y in the plane of a and b. e is for a held strain, and d for a free crystal. Both change sign in the inverted crystal.", "The values leave out spin–orbit coupling.", "The remaining notes are on the crystal's structure and ground state.", "The gap in r²SCAN+rVV10 is typically 20 to 30% too narrow, by our tests."], "caution": "Some of these results are doubtful; see the notes after them.", "values": {"largest_longitudinal_e_C_per_m2": null, "largest_longitudinal_d_pC_per_N": null, "largest_shear_d_pC_per_N": null, "size_of_hydrostatic_d_pC_per_N": null, "largest_longitudinal_g_mV_m_per_N": null, "largest_thickness_coupling_k2_percent": null, "largest_shear_thickness_coupling_k2_percent": null, "largest_clamped_film_e31f_C_per_m2": null, "largest_harvesting_figure_GPa": null, "e_C_per_m2": null, "d_pC_per_N": null}, "structure": {"cell": {"a": 3.301, "c": 20.302}, "sites": [["W", "2g", 0, 0, 0.3232], ["Mo", "1c", "1/3", "2/3", 0], ["Se", "2g", 0, 0, 0.0817], ["Se", "2h", "1/3", "2/3", 0.2412], ["Se", "2h", "1/3", "2/3", 0.4052]], "relaxed_in": "r²SCAN+rVV10", "starting_structure": "a calculated one from the Alexandria database"}, "ground_state": {"method": "r²SCAN+rVV10", "program": "dft", "energy_above_hull_meV_per_atom": 11, "magnetic_order": "none"}, "notes_on_the_results": {"notes": ["No reliable coefficients were found. With the atoms free, the lowest eigenvalue of the elastic constants, which counts a shear's constant twice, is −262.2 GPa, and still −12.2 GPa with the vibrations and strains stiffened by their likely error, so in this method the structure is mechanically unstable. The lowest eigenvalue belongs to the strain ε₄, with x along a and y in the plane of a and b. What the strained cells gave in r²SCAN+rVV10 follows. Those numbers are for a cell that is held in this shape, and don't count as results. Elastic constants, with the atoms free and no field: C₁₁ = 191, C₁₂ = 41.5, C₁₃ = 8.6, C₃₃ = 42.7 and C₄₄ = −131 GPa. Piezoelectric stress coefficient, with x along a and y in the plane of a and b: e₂₂ = −0.05 C/m².", "The lowest vibration at Γ, at 4 cm⁻¹, is too near zero to tell whether the crystal would distort.", "The remaining notes are on the crystal's structure and ground state.", "The crystal lies 11 meV per atom above another structure of this formula, one from our own calculations in space group Cmcm."]}, "run_times": {"this_property": ["r²SCAN+rVV10 finite-difference Γ-point phonons with their ground state (9 atoms, 200 k-points): 59 s on 16 vCPUs (AMD EPYC).", "r²SCAN DFPT permittivity and Born charges with their ground state (9 atoms, 200 k-points, further k-points of its own for the field's response): 32 s on 16 vCPUs (AMD EPYC).", "r²SCAN+rVV10 single point with Berry-phase polarisation, 5 runs (9 atoms, 200 k-points): 21 to 38 s each on 4 vCPUs (AMD EPYC), summing to 2.3 min.", "Together these used 34 vCPU-minutes."]}}